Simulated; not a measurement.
{"formula": "TlTiSbO4", "space_group": "P2_1/m", "property": "spin–orbit splittings at the band edges", "method": {"name": "r²SCAN with spin–orbit coupling", "program": "dft", "known_error": "In our tests on 11 semiconductors with no atom heavier than tellurium, r²SCAN's split-off energies were typically 5% under the measured ones (in Carrier and Wei, arXiv:cond-mat/0403409), while its gaps are usually too narrow, and its spin splittings have had only one test against measurement (Sakano et al., arXiv:1205.3005)."}, "notes": ["The bands, and so the gap, were made self-consistent with spin–orbit coupling, with no atom moved.", "The crystal has an inversion, which with time reversal keeps every level twofold, so no band's spins are split.", "Coordinates of k are in the reciprocal axes of the conventional cell.", "The remaining notes are on the crystal's structure and ground state.", "In a wide-gap oxide of Ti, V, Nb, Ta, Mo or W, the gap in r²SCAN+rVV10 is typically 0 to 15% below the measured edge of absorption, by our tests.", "With spin–orbit coupling a gap in r²SCAN+rVV10 is usually too narrow, so it needn't be nearer the real one than the gap without."], "caution": "The crystal's structure or ground state is in some doubt; see the notes after the results.", "values": {"r²SCAN_gap_without_the_coupling_eV": 3.47, "r²SCAN_gap_with_the_coupling_eV": 3.32, "valence_top_at": "near k = (0, 0.46, 0)", "conduction_bottom_at": "near k = (0.38, 0.5, 0.1)", "valence_spin_splitting_meV": 0, "valence_spin_splitting_coefficient_α_eV_Å": 0, "conduction_spin_splitting_meV": 0, "conduction_spin_splitting_coefficient_α_eV_Å": 0}, "structure": {"cell": {"a": 6.206, "b": 5.961, "c": 7.091, "beta": 110.9}, "sites": [["Tl", "2e", 0.1814, 0.25, 0.4861], ["Ti", "2e", 0.5827, 0.25, 0.2614], ["Sb", "2e", 0.8172, 0.25, 0.8594], ["O", "2e", 0.8018, 0.25, 0.1474], ["O", "2e", 0.7559, 0.25, 0.5237], ["O", "4f", 0.4075, 0.5045, 0.2095]], "relaxed_in": "r²SCAN+rVV10", "starting_structure": "a calculated one from the Alexandria database"}, "ground_state": {"method": "r²SCAN+rVV10", "program": "dft", "energy_above_hull_meV_per_atom": 84, "magnetic_order": "none"}, "notes_on_the_results": {"notes": ["Without the coupling, neither edge is a threefold level that lies clear of the other bands, so no split-off energy is given.", "The remaining notes are on the crystal's structure and ground state.", "The crystal's relaxation moved far from the starting structure.", "The crystal's strongest bonds, judged by their lengths, formed layers before its relaxation, and now form a three-dimensional network."]}, "run_times": {"this_property": ["r²SCAN single point, 2 runs (14 atoms): 11 s (36 k-points) and 26 s (160 k-points) on 4 vCPUs (Intel Xeon).", "r²SCAN single point with band energies (14 atoms, 36 k-points, bands at 114 k-points): 11 s on 16 vCPUs (Intel Xeon).", "r²SCAN single point with band energies, 2 runs (14 atoms, 36 k-points): 17 s (bands at 37 k-points) and 21 s (bands at 47 k-points) on 4 vCPUs (Intel Xeon).", "r²SCAN+SOC single point with band energies (14 atoms, 36 k-points, with a search for the band edges over many further k-points): 16 s on 16 vCPUs (Intel Xeon).", "Together these used 12 vCPU-minutes."]}}